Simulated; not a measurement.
{"formula": "CaLa2Pd2", "space_group": "P4/mbm", "property": "electric field gradients and quadrupole couplings", "method": {"name": "r²SCAN", "program": "our DFT code", "known_error": "In our tests on 74 crystals, 83 quadrupole couplings of various elements lay typically 10% from the measured ones, and within 25% four times in five, though small ones can be far off."}, "notes": ["The gradients are for atoms at rest. Vzz is the tensor's principal value of largest size. A coupling is the size of eQVzz/h, for the isotope's tabulated quadrupole moment Q (Stone, IAEA, INDC(NDS)-0833, 2021).", "The gradient at Pd is what is left of large parts that cancel. In our repeats of gradients over 0.3 × 10²¹ V/m² that passed our other checks, our DFT code's and VASP's sizes differed by over a quarter at 3 of 36 sites of Pd and 12 of 55 of Pt."], "caution": "Some of these results are doubtful; see the notes after them.", "values": {"sites": {"Ca": {"Vzz_1e21_V_per_m2": 1.0, "asymmetry": 0.0, "isotope": "43Ca", "quadrupole_coupling_size_MHz": 0.984, "highest_NQR_line_MHz": 0.211}, "La": {"Vzz_1e21_V_per_m2": 6.31, "asymmetry": 0.61, "Vzz_axis": "at right angles to c", "isotope": "139La", "quadrupole_coupling_size_MHz": 31.4, "highest_NQR_line_MHz": 6.47}, "Pd": {"Vzz_1e21_V_per_m2": -3.21, "asymmetry": 0.94, "isotope": "105Pd", "quadrupole_coupling_size_MHz": 51.3, "highest_NQR_line_MHz": 13.7}}}, "structure": {"cell": {"a": 8.066, "c": 4.167}, "sites": [["Ca", "2a", 0, 0, 0], ["La", "4h", 0.1628, 0.6628, 0.5], ["Pd", "4g", 0.3689, 0.8689, 0]], "relaxed_in": "r²SCAN", "starting_structure": "a calculated one from the Alexandria database"}, "ground_state": {"method": "r²SCAN", "program": "our DFT code", "energy_above_hull_meV_per_atom": 12, "magnetic_order": "none"}, "notes_on_the_results": {"notes": ["At Ca and Pd, a coarser mesh of k-points may change the gradient by up to a quarter, or by 0.04 × 10²¹ V/m² where it is small.", "Where the asymmetry is near 1, Vzz's sign and axis say little."]}, "run_times": {"this_property": ["Our DFT code, r²SCAN single point with electric field gradients, 2 runs (10 atoms): 12 s (704 k-points) and 21 s (1,440 k-points) on 16 vCPUs (AMD EPYC)."]}}